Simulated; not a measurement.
{"formula": "Cu2WS4", "space_group": "I-42m", "property": "point defect", "of": {"defect": "F on S's site"}, "method": {"name": "r²SCAN+rVV10 supercell at one k-point, searched from several starting structures in PBEsol, corrected for its size, and set against HSE06's band edges", "program": "VASP 6.6.1, with our DFT code for the band edges and the permittivity, and pydefect 0.10.1 for the correction"}, "notes": ["Charges from +1 to −1 were calculated, in a supercell of 56 atoms whose images lie 10.8 Å apart. There, at one mean-value k-point, away from Γ, VASP relaxed eleven defect structures with PBEsol, and then, with r²SCAN+rVV10, the best at each charge that the defect held. A relaxation stops, often at its first step in the second functional, once it is predicted to gain under 4 meV more in the first or 8 meV in the second, and that gain is counted. One that runs out of steps may have up to 50 meV left. The size correction (after Kumagai and Oba) uses a static permittivity of 5.0 to 7.5 by axis.", "F₂ is taken as no richer than at 1000 K and 1 bar, and all else is at 0 K.", "The remaining notes are on the crystal's structure and ground state.", "r²SCAN+rVV10 puts Cu's and Ag's filled d levels too high, so such a compound's gap is typically 0.6 to 1.1 eV too narrow, and can close."], "caution": "Some of these results are doubtful; see the notes after them.", "values": {"host_band_gap_eV": 2.33, "stable_charges": [1, 0, -1], "transition_levels": [{"charges": "+1/0", "above_valence_band_eV": 1.3, "below_conduction_band_eV": 1.03}, {"charges": "0/-1", "above_valence_band_eV": 2.17, "below_conduction_band_eV": 0.16}], "formation_energy_with_fermi_level_at_valence_band_top_eV": {"+1": 0.82, "0": 2.12, "-1": 4.29}, "formation_energy_with_fermi_level_in_mid_gap_eV": 1.98, "growth_for_these_energies": {"favours_the_defect": "most", "chemical_potentials_from_elements_at_0_K_eV": {"F": -3.07, "S": -0.41}, "in_equilibrium_with": ["the phases into which the crystal would decompose, in its place", "solid WS₂ from the Materials Project", "solid CuS from our own calculations", "solid Cu₃S₂ (structure by analogy)", "solid WF₆ from the Materials Project"]}, "unpaired_electrons": {"+1": 0, "0": 1, "-1": 0}, "capture_of_a_carrier": {"charge_before": 0, "captures": "hole", "zero_phonon_line_eV": 1.3, "relaxation_energy_eV": 0.24, "mean_phonon_energy_meV": 30, "huang_rhys_factor": 8.0, "classical_barrier_to_nonradiative_capture_eV": 1.16, "emission_peak_if_radiative_eV": 1.06, "emission_width_at_300_K_eV": 0.28}}, "structure": {"cell": {"a": 5.393, "c": 10.119}, "sites": [["Cu", "4c", 0, 0.5, 0], ["W", "2a", 0, 0, 0], ["S", "8i", 0.239, 0.239, 0.1274]], "relaxed_in": "r²SCAN+rVV10", "starting_structure": "a measured one from the Crystallography Open Database"}, "ground_state": {"method": "r²SCAN+rVV10", "program": "our DFT code", "energy_above_hull_meV_per_atom": 39, "magnetic_order": "none"}, "repeats": [{"of": "the study of a defect", "report": ["With r²SCAN+rVV10, our DFT code recomputed the charge states that are stable or nearly so, on VASP's structures, with its own PAW files and elemental energies. The conditions of growth, the permittivity and HSE06's shift of the band edges weren't recomputed. Our DFT code's orbitals weren't examined, so VASP's runs decide which states count, and which of them move with a band edge. VASP's values are in brackets. Counting from the valence-band top, it has (+1/0) at 1.33 eV (1.30 eV); (0/−1) at 2.19 eV (2.17 eV). The defect's formation energy in mid-gap is 1.95 eV (1.98 eV), and its emission peaks at 1.08 eV (1.06 eV). The band is 0.28 eV wide (0.28 eV) at 300 K, but that keeps the phonons' energy from VASP's forces. The light is that of the transition that was picked from VASP's levels, and its relaxation is 0.25 eV (0.24 eV)."], "run_times": {"this_calculation": ["Our DFT code, r²SCAN+rVV10 single point, 5 runs (56 atoms, 1 k-point): from 18 s (charged cell) to 35 s (spin-polarised) on 4 vCPUs (AMD EPYC), summing to 1.9 min.", "pydefect, finite-size charge corrections, 3 runs: 2 s each on 4 vCPUs (AMD EPYC), summing to 6 s.", "Our DFT code, r²SCAN+rVV10 single point with band energies, 2 runs (7 atoms, 147 k-points): 7 s (bands at 4 k-points) and 9 s (bands at 26 k-points) on 4 vCPUs (AMD EPYC).", "Together these used 8.9 vCPU-minutes."]}}], "notes_on_the_results": {"notes": ["Aligned by the mean electrostatic potential, HSE06's valence-band top lies 0.50 eV below r²SCAN+rVV10's, and its conduction-band bottom 0.23 eV above r²SCAN+rVV10's, whose gap is 1.60 eV with the supercell's settings. These values leave out spin–orbit coupling, which narrows the ground state's gap by 0.02 eV. Unless it is said below, a deep level stays put while those edges move, so its depth changes by that edge's shift.", "At a charge of +1, it has 1 W at 1.87 Å, where S had 1 W at 2.23 Å and 2 Cu at 2.30 Å (of which 2 Cu are now 2.77 to 2.81 Å away), and lies 0.3 Å off the site. At a charge of 0, with one unpaired electron and 69% of the atoms' spin on one W, it has 1 W at 1.91 Å, where S had 1 W at 2.23 Å and 2 Cu at 2.30 Å (of which 2 Cu are now 2.73 to 3.04 Å away), and lies 0.4 Å off the site. At a charge of −1, it has 1 W at 1.99 Å and 1 Cu at 2.35 Å, where S had 1 W at 2.23 Å and 2 Cu at 2.30 Å (of which 1 Cu is now 3.03 Å away), and lies 0.8 Å off the site.", "These energies put the crystal 39 meV per atom above its competing phases of other formulas, so it is taken as level with them, which narrows the chemical potentials' range or fixes them.", "At a charge of 0 the defect can capture a hole from the valence-band top, which frees 1.30 eV. The atoms then move, by 2.5 amu^½ Å in mass-weighted distance, and give 0.24 eV to phonons, so the emission peaks at 1.06 eV. By the forces that set off that motion, the phonons' mean energy is 30 meV, and so the Huang–Rhys factor is 8.0. That makes the band 0.20 eV wide at half its height in the cold, and 0.28 eV at 300 K. The two states' parabolas cross 1.2 eV up, which is the classical barrier to capture without light. Any error in HSE06's gap passes into these energies. Stiff modes rule the phonons' mean energy, so the Huang–Rhys factor is a lower bound. In our tests in GaN, this method's emission peaks were 0.15 to 0.9 eV too low.", "The level (0/−1) lies inside r²SCAN's own conduction band, and would leave the gap if it moved with that edge to HSE06's. Only the nearest neighbours are listed, so longer bonds may be left out."], "on_the_method": {"known_error": "Twenty donors' levels were 0.15 eV from measured ones on average, but the seven deeper than 0.1 eV were 0.4 off and the worst 1.4; formation energies were 0.5 eV off for Schottky and Frenkel pairs, nearly all in halides, and a like calculation of neutral oxygen vacancies was 0.8 eV off."}}, "run_times": {"this_property": ["Our DFT code, r²SCAN single point, 2 runs (7 atoms): 7 s (75 k-points) and 10 s (245 k-points) on 4 vCPUs (AMD EPYC).", "Our DFT code, r²SCAN single point with band energies, 3 runs (7 atoms, 75 k-points): from 9 s (bands at 12 k-points) to 14 s (bands at 63 k-points) on 4 vCPUs (AMD EPYC), summing to 34 s.", "Our DFT code, HSE06 single point with band energies (7 atoms, 75 k-points, bands at 5 k-points): 45 s on 16 vCPUs (AMD EPYC).", "Our DFT code, r²SCAN single point with band energies (7 atoms, 147 k-points, bands at 4 k-points): 9 s on 4 vCPUs (AMD EPYC).", "Our DFT code, r²SCAN DFPT Γ-point phonons, permittivity and Born charges with their ground state (7 atoms, 5×5×5 k-mesh, further k-points of its own for the field's response): 22 s on 16 vCPUs (AMD EPYC).", "pydefect, finite-size charge corrections, 12 runs: 2 to 3 s each on 4 vCPUs (AMD EPYC), summing to 26 s.", "Its runs, timed or not, include those on the perfect crystal, and any on an element, but not those behind its hull of competing phases."]}}